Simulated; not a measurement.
{"title": "Selective deposition: binding and first reactions of RuCp₂ [bis(cyclopentadienyl)ruthenium] on bare Cu(111)", "notation": "A star marks what is bound to the surface. Cp is cyclopentadienyl.", "series": [{"series": "Selective deposition: RuCp₂ [bis(cyclopentadienyl)ruthenium] on each surface", "what_changes": "the surface"}, {"series": "Selective deposition: each precursor on bare Cu(111)", "what_changes": "the precursor"}], "method": {"slab": "The slab was cut from the bulk crystal, with 4 atomic layers. The lowest 2 are held at the bulk's places. For this record DFT relaxed all but the 32 held atoms of the slab's 64 (Cu₆₄), in a periodic cell of 10.07 by 10.07 Å at 120° (0.88 nm²) that is 27.5 Å high.", "dft": "Plane-wave PAW DFT, with a cutoff of 510 eV (around which the plane waves fade out), a 4×4 mesh of k-points shifted from Γ by 0.5 and 0.5 of a step, Gaussian smearing of 0.2 eV and a dipole correction. Each gas is one molecule in a box, at the same cutoff. Structures were converged on r²SCAN+rVV10's own forces, to 0.03 eV/Å unless a doubt says otherwise, by our optimiser, in which a learned potential only chooses the next point. Each energy is then a single point with a search for lower electronic states, magnetic ones included. The values in optB88-vdW, rev-vdW-DF2 and RPBE are such single points on r²SCAN+rVV10's structures, and not those methods' own minima or saddles. RPBE has no dispersion term, so can put a state that dispersion binds, as it does a large adsorbed molecule, far too high.", "search_for_poses": "Poses of the whole molecule were proposed by the learned potential PET-MAD-S 1.6.0 and another learned potential, from 240 starts and by brief heating. DFT relaxed 7 of the lowest. The bound state is the lowest that stayed whole, of those and of the reactions' own starts, and a lower one may exist.", "search_for_reactions": "The sorts of reaction were chosen by rule, from the molecule's groups and the face's sites. Each was searched with the potential PET-MAD (PET-MAD-S 1.6, learned from r²SCAN without spin), with D3(BJ) added, from many docked starts at a few sites of each kind and from the lowest poses, by climbing from half-made bonds and by driving them. DFT followed the likeliest paths of the likeliest sorts, going by their tops and by how firmly their products are held. A product is its own path's, and a lower one may lie at another site. A saddle has a negative curvature in DFT, and was followed down on both sides. No barrier was searched for between the gas, the bound state and a path's own start. A lower path, or another reaction altogether, may exist.", "warnings": "The optimiser's points go through the program's interface for dynamics, which can warn of a trajectory's energy whenever the search jumps to an unrelated structure. A real change of electronic state at a given structure shows against its single point, and is then listed as a doubt.", "states": "All of these are r²SCAN+rVV10's, unless a key names another method. An atom's number is its place in the cell, and a bonded neighbour is any atom within about 1.3 times the sum of the covalent radii, which at a saddle can be a mere contact. Energies count from the surface before the step, with any arriving gas far away. An imaginary wavenumber is from DFT's curvature along a direction that the optimiser's model gave, so its size is a lower limit. Where a molecule has no bound empty level, its LUMO is a state of its box. A d band's centre is taken from 10 eV below the Fermi level to 5 eV above. The dipole is the whole cell's, and is positive where its positive end is on top. Lists of vibrations hold the other atoms still, and so can give a smaller imaginary one. Positions are those of the molecule and the atoms that hold it, with the vacuum along +z."}, "known_errors": ["This method's transition states missed our check against measurements: r²SCAN+rVV10 put 18 of 19, mostly of small molecules on silicon and metals, lower against the gas than experiments do, and was off by 0.38 eV on average (76% of their mean size, or 3.7 decades in a rate at 250 °C), and rev-vdW-DF2 by 0.30 eV (59%). A second check judged r²SCAN+rVV10's mean errors by pass marks that we fixed beforehand. Its measurements are mostly of small molecules, and its desorptions mostly of weakly bound ones, near 200 K. The 55 free-energy barriers to desorption from metals were 22% off, mostly too high, which passes, but is no better than guessing one value for all (rev-vdW-DF2 was 30% off, mostly too low, and misses). Without Au and Ag r²SCAN+rVV10's error is 32%, which would miss. The 31 on bare oxides and graphite were 18% off, which passes (rev-vdW-DF2 was 29% off, and misses). The 20 prefactors of desorption were 1.5 decades off, mostly too high, which only just passes, but is no better than guessing one value for all. The 16 free-energy barriers to a first reaction on metals were 26% off, mostly too low, which misses (rev-vdW-DF2 was 26% off, mostly too low, and misses). The 14 free-energy barriers to a layer's decomposition on metals were 51% off, mostly too high, which misses, and is no better than guessing one value for all (rev-vdW-DF2 was 50% off, and misses). The worst was four times too high, in a perfect layer that left its fragments no free site, and 3 more layers gave no value. The 10 chances that a precursor reacts at a collision were 4.2 decades off, too high in 8, which misses, and is no better than guessing one value for all (rev-vdW-DF2 was 4.0 decades off, too high in 8, and misses). About half of those references are our estimates from the dose that saturates a face, whereas the calculation is for its best site. The 12 chances that H₂ or CH₄ reacts at a collision with a metal were 1.6 decades off, too high in 12, which passes (rev-vdW-DF2 was 1.0 decades off, too high in 10, and passes). The 43 full layers' densities were 27% off, which misses. On metals the outcome was right for 42 of 43 molecules that react on heating, and 18 of 27 that leave whole, which misses. Another 5 of its slowest cases hadn't ended. No rate was checked for a precursor of Mo, Ru or Hf, on a native oxide, or for any precursor on a layer.", "In r²SCAN+rVV10, 39 bound states moved by 0.02 eV on average (1% of the binding), and by 0.2 eV at most. The tops of 34 fastest reactions moved by 0.11 eV (11% of the barrier): four were lower by 0.1 to 0.5 eV, and three were higher, the worst by 0.8 and 1.2 eV. Once a slower reaction's top fell by 0.5 eV, which made it the fastest. Both searches share their potentials and their rules for sites, so they can miss the same path.", "Outside the rates, energies are electronic ones, extrapolated to no smearing, with no zero-point, thermal or entropy terms and no spin–orbit coupling. They hold for this slab and coverage, and the slab's size wasn't varied for this case.", "The face is one ideal slab, without steps, defects or impurities other than any that its description names, and it carries one such molecule in each cell.", "These are calculated steps on ideal slabs, and no forecast of whether or where a film grows, even where the methods agree. A rule that we built on such steps called 22 of 50 published cases of selective deposition rightly (44%), where always saying “no selectivity” gets 25."], "binding": {"value": {"quantity": "adsorption energy, which is negative where it binds. With its sign turned it's the barrier to desorption, if none lies in the way of adsorption", "eV": {"r²SCAN+rVV10": -0.81, "optB88-vdW": -0.68, "rev-vdW-DF2": -0.57, "RPBE": 0.45}, "agreement": "The slab's 3 methods with dispersion agree on the sign, and span 0.24 eV, or 30% of r²SCAN+rVV10's value. RPBE, without dispersion, has the opposite sign to r²SCAN+rVV10."}, "relaxed_poses_above_the_lowest_in_r²SCAN+rVV10_eV": "0.00, 0.00, 0.03, 0.13, 0.13, 0.14, 0.55. These are the relaxations' own energies, before any search for a lower magnetic state.", "held_by": "no bond or hydrogen bond, going by distances", "shortest_distances_Å": {"its C to the face's Cu": 2.85}, "states": {"the surface alone": {"bonded_neighbours_Å": {"Cu49": "9 Cu at 2.50 to 2.52", "Cu53": "9 Cu at 2.50 to 2.52"}, "bader_charges_e": {"Cu49": -0.03, "Cu53": -0.03}, "work_function_eV": 4.93, "d_band_centres_from_the_fermi_level_eV": {"Cu49": -2.64, "Cu53": -2.64}, "dipole_e_Å": 0.0}, "the free molecule": {"bonded_neighbours_Å": {"Ru65": "10 C at 2.18 to 2.18", "C77": "H82 1.08, C78 1.43, C76 1.43, Ru65 2.18", "C80": "H85 1.08, C76 1.43, C79 1.43, Ru65 2.18"}, "bader_charges_e": {"Ru65": 0.66, "C77": -0.11, "C80": -0.11}, "homo_lumo_gap_eV": {"r²SCAN+rVV10": 4.29}}, "the bound molecule": {"bonded_neighbours_Å": {"Cu49": "9 Cu at 2.50 to 2.55", "Cu53": "9 Cu at 2.50 to 2.55", "Ru65": "10 C at 2.18 to 2.18", "C77": "H82 1.08, C78 1.43, C76 1.43, Ru65 2.18", "C80": "H85 1.08, C76 1.43, C79 1.43, Ru65 2.18"}, "bader_charges_e": {"Cu49": 0.03, "Cu53": 0.03, "Ru65": 0.67, "C77": -0.14, "C80": -0.14, "sum over the atoms from the gas": 0.02}, "work_function_eV": 3.93, "dipole_e_Å": 0.49}}, "vibrations": {"method": "r²SCAN+rVV10, harmonic, with imaginary wavenumbers written as negative", "moving_atoms": "C10H10Ru", "zero_point_energy_less_the_reactants_eV": -0.0, "wavenumbers_per_cm": [3240, 3229, 3228, 3222, 3214, 3214, 3214, 3211, 3201, 3199, 1435, 1435, 1415, 1413, 1379, 1378, 1350, 1349, 1274, 1263, 1122, 1100, 1069, 1068, 1056, 1056, 1015, 1014, 998, 997, 898, 898, 881, 881, 848, 846, 845, 845, 837, 822, 817, 817, 811, 809, 601, 601, 576, 575, 452, 452, 390, 390, 378, 332, 153, 152, 39, 39, 38, 35, 11, 10, 3]}, "positions_Å": "Cu49 -0.02 5.81 12.15; Cu53 2.52 5.81 12.15; Ru65 1.26 6.44 16.80; C66 2.34 5.88 18.61; C67 1.08 5.21 18.59; C68 0.06 6.21 18.60; C69 0.69 7.49 18.63; C70 2.10 7.28 18.63; H71 3.31 5.40 18.60; H72 0.92 4.14 18.58; H73 -1.01 6.03 18.60; H74 0.19 8.45 18.64; H75 2.86 8.05 18.65; C76 1.03 5.27 14.98; C77 2.33 5.88 14.99; C78 2.15 7.30 15.01; C79 0.75 7.57 15.01; C80 0.05 6.32 14.99; H81 0.83 4.21 14.97; H82 3.28 5.36 14.99; H83 2.94 8.04 15.02; H84 0.29 8.55 15.02; H85 -1.02 6.19 15.00"}, "reactions": [{"sort": "scission of one of its C–H bonds", "equation": "RuCp₂ → C₁₀H₉Ru* + H*, by C–H scission", "reacting_bonds": {"where_the_path's_search_began": "at a C bonded to two C, one H and one Ru, over one Cu atom", "bonds_to_break": ["C67–H72"], "pairs_that_the_search_drew_together": ["H72–Cu60", "C67–Cu60"]}, "outcome": "One saddle was found on the path. The product has a lower form, which a learned potential found and DFT relaxed, and the way to it wasn't calculated. The reaction energy is that form's.", "values": [{"quantity": "barrier, from the bound molecule to the highest saddle", "eV": {"r²SCAN+rVV10": 1.03, "optB88-vdW": 1.08, "rev-vdW-DF2": 1.03, "RPBE": 1.4}, "agreement": "The slab's 3 methods with dispersion span 0.05 eV, or 5% of r²SCAN+rVV10's value."}, {"quantity": "energy of the highest saddle, from the reactants apart", "eV": {"r²SCAN+rVV10": 0.22, "optB88-vdW": 0.4, "rev-vdW-DF2": 0.47, "RPBE": 1.85}, "agreement": "The slab's 3 methods with dispersion agree on the sign, and span 0.25 eV, or 114% of r²SCAN+rVV10's value. RPBE, without dispersion, has the same sign as r²SCAN+rVV10."}, {"quantity": "reaction energy with all the products on the surface, from the reactants apart", "eV": {"r²SCAN+rVV10": -0.73, "optB88-vdW": -0.27, "rev-vdW-DF2": -0.23, "RPBE": 1.32}, "agreement": "The slab's 3 methods with dispersion agree on the sign, and span 0.50 eV, or 68% of r²SCAN+rVV10's value. RPBE, without dispersion, has the opposite sign to r²SCAN+rVV10."}], "states": [{"state": "the path's start", "is": "a minimum", "energy_eV": -0.69, "lengths_Å": {"C67–H72": 1.08, "H72–Cu60": 2.5, "C67–Cu60": 3.39}, "bonded_neighbours_Å": {"Cu60": "9 Cu at 2.49 to 2.52", "C67": "H72 1.08, C68 1.43, C66 1.43, Ru65 2.19", "H72": "C67 1.08"}, "bader_charges_e": {"Cu60": -0.01, "C67": -0.12, "H72": 0.04, "sum over the atoms from the gas": -0.03}, "work_function_eV": 4.24, "dipole_e_Å": 0.34}, {"state": "the saddle", "is": "a saddle", "energy_eV": 0.22, "lengths_Å": {"C67–H72": 1.71, "H72–Cu60": 2.53, "C67–Cu60": 1.96}, "imaginary_wavenumber_per_cm": 388, "bonded_neighbours_Å": {"Cu60": "C67 1.96, 9 Cu at 2.54 to 2.59", "C67": "C68 1.45, C66 1.45, Cu60 1.96, Ru65 2.26", "H72": "Ru65 1.68"}, "bader_charges_e": {"Cu60": 0.15, "C67": -0.22, "H72": -0.01, "sum over the atoms from the gas": 0.11}, "work_function_eV": 2.6, "dipole_e_Å": 1.14, "other_bonds_since_the_reactants": "Ru65–H72 formed"}, {"state": "the path's end", "is": "a minimum", "energy_eV": -0.62, "lengths_Å": {"C67–H72": 3.02, "H72–Cu60": 3.17, "C67–Cu60": 2.79}, "bonded_neighbours_Å": {"Cu60": "9 Cu at 2.47 to 2.63", "C67": "C68 1.45, C66 1.46, Cu59 2.05, Cu55 2.06, Ru65 2.24", "H72": "Cu64 1.68, Cu63 1.70, Cu59 1.78"}, "bader_charges_e": {"Cu60": 0.04, "C67": -0.42, "H72": -0.29, "sum over the atoms from the gas": -0.59}, "work_function_eV": 3.62, "dipole_e_Å": 0.64, "other_bonds_since_the_reactants": "Cu55–C67, Cu59–C67, Cu59–H72, Cu63–H72 and Cu64–H72 formed"}, {"state": "the settled product", "bonded_neighbours_Å": {"Cu60": "C67 2.26, 9 Cu at 2.48 to 2.58", "C67": "C68 1.46, C66 1.46, Cu59 2.01, Cu60 2.26, Cu55 2.29, Ru65 2.24", "H72": "Cu52 1.72, Cu64 1.72, Cu63 1.75"}, "bader_charges_e": {"Cu60": 0.12, "C67": -0.45, "H72": -0.31}, "work_function_eV": 3.52, "dipole_e_Å": 0.69}], "vibrations_at_its_top": {"method": "r²SCAN+rVV10, harmonic, with imaginary wavenumbers written as negative", "moving_atoms": "C10H10Ru", "zero_point_energy_less_the_reactants_eV": -0.17, "wavenumbers_per_cm": [3237, 3232, 3221, 3210, 3207, 3183, 3181, 3178, 3146, 1447, 1436, 1428, 1407, 1405, 1378, 1373, 1349, 1296, 1273, 1174, 1127, 1116, 1073, 1070, 1066, 1038, 1027, 1017, 1004, 931, 915, 910, 896, 865, 863, 858, 854, 841, 838, 832, 827, 825, 621, 615, 602, 585, 529, 495, 418, 402, 390, 385, 337, 213, 173, 146, 121, 65, 31, 23, 21, 12, -406]}, "positions_Å": {"the saddle": "Cu60 6.28 3.64 12.27; Ru65 7.57 2.61 15.80; C66 5.50 2.73 15.09; C67 6.28 3.61 14.23; C68 6.88 4.57 15.13; C69 6.43 4.34 16.46; C70 5.57 3.20 16.44; H71 4.95 1.87 14.76; H72 7.65 2.59 14.12; H73 7.56 5.36 14.82; H74 6.70 4.92 17.33; H75 5.08 2.75 17.29; C76 8.69 0.72 15.61; C77 8.13 0.79 16.91; C78 8.69 1.93 17.57; C79 9.61 2.56 16.68; C80 9.61 1.82 15.47; H81 8.47 -0.02 14.85; H82 7.40 0.11 17.32; H83 8.44 2.27 18.56; H84 10.19 3.44 16.87; H85 10.19 2.04 14.58", "the settled product": "Cu52 1.25 3.64 12.18; Cu55 5.01 1.48 12.16; Cu59 7.53 1.43 12.32; Cu60 6.26 3.63 12.19; Cu63 10.07 1.46 12.16; Cu64 8.84 3.66 12.14; Ru65 7.58 1.23 15.55; C66 5.58 1.27 14.71; C67 6.42 2.11 13.86; C68 6.91 3.15 14.76; C69 6.36 2.97 16.06; C70 5.54 1.81 16.03; H71 5.07 0.37 14.41; H72 10.06 2.93 13.11; H73 7.61 3.93 14.49; H74 6.56 3.60 16.92; H75 4.99 1.40 16.86; C76 8.09 -0.56 16.69; C77 8.56 0.60 17.38; C78 9.53 1.25 16.55; C79 9.66 0.49 15.36; C80 8.77 -0.63 15.44; H81 7.35 -1.26 17.05; H82 8.23 0.93 18.35; H83 10.07 2.15 16.79; H84 10.34 0.71 14.54; H85 8.65 -1.40 14.69"}}, {"sort": "scission of its Ru–C₅H₅ bond", "equation": "RuCp₂ → Ru(C₅H₅)* + C₅H₅*", "reacting_bonds": {"where_the_path's_search_began": "over one Cu atom", "bonds_to_break": ["Ru65–C66", "Ru65–C67", "Ru65–C68", "Ru65–C69", "Ru65–C70"], "pairs_that_the_search_drew_together": ["Ru65–Cu60", "C67–Cu60"]}, "outcome": "One saddle was found on the path.", "doubts": ["Some of these results are doubtful; see the notes after them."], "values": [{"quantity": "barrier, from the bound molecule to the highest saddle", "eV": {"r²SCAN+rVV10": 2.56, "optB88-vdW": 2.61, "rev-vdW-DF2": 2.63, "RPBE": 3.15}, "agreement": "The slab's 3 methods with dispersion span 0.07 eV, or 3% of r²SCAN+rVV10's value."}, {"quantity": "energy of the highest saddle, from the reactants apart", "eV": {"r²SCAN+rVV10": 1.75, "optB88-vdW": 1.93, "rev-vdW-DF2": 2.06, "RPBE": 3.59}, "agreement": "The slab's 3 methods with dispersion agree on the sign, and span 0.31 eV, or 18% of r²SCAN+rVV10's value. RPBE, without dispersion, has the same sign as r²SCAN+rVV10."}, {"quantity": "reaction energy with all the products on the surface, from the reactants apart", "eV": {"r²SCAN+rVV10": -0.65, "optB88-vdW": -0.24, "rev-vdW-DF2": -0.12, "RPBE": 1.84}, "agreement": "The slab's 3 methods with dispersion agree on the sign, and span 0.53 eV, or 82% of r²SCAN+rVV10's value. RPBE, without dispersion, has the opposite sign to r²SCAN+rVV10."}], "states": [{"state": "the saddle", "is": "a saddle", "energy_eV": 1.75, "lengths_Å": {"Ru65–C66": 3.94, "Ru65–C67": 3.28, "Ru65–C68": 2.18, "Ru65–C69": 2.36, "Ru65–C70": 3.5, "Ru65–Cu60": 4.21, "C67–Cu60": 2.56}, "imaginary_wavenumber_per_cm": 70, "bonded_neighbours_Å": {"Cu60": "C68 2.28, 9 Cu at 2.51 to 2.61", "Ru65": "C79 2.11, C77 2.11, C80 2.12, C78 2.12, C76 2.13, C68 2.18, C69 2.36", "C66": "H71 1.08, C70 1.41, C67 1.42", "C67": "H72 1.08, C68 1.42, C66 1.42", "C68": "H73 1.13, C67 1.42, C69 1.46, Ru65 2.18, Cu60 2.28", "C69": "H74 1.09, C70 1.42, C68 1.46, Cu55 2.33, Ru65 2.36", "C70": "H75 1.08, C66 1.41, C69 1.42"}, "bader_charges_e": {"Cu60": 0.09, "Ru65": 0.61, "C66": -0.1, "C67": -0.08, "C68": -0.32, "C69": -0.27, "C70": -0.06, "sum over the atoms from the gas": -0.03}, "work_function_eV": 3.14, "dipole_e_Å": 0.88, "other_bonds_since_the_reactants": "Cu55–C69 formed"}, {"state": "the path's end", "is": "a minimum", "energy_eV": -0.65, "lengths_Å": {"Ru65–C66": 5.28, "Ru65–C67": 4.51, "Ru65–C68": 4.77, "Ru65–C69": 4.4, "Ru65–C70": 5.22, "Ru65–Cu60": 3.07, "C67–Cu60": 4.29}, "bonded_neighbours_Å": {"Cu60": "9 Cu at 2.46 to 2.59", "Ru65": "C76 2.16, C80 2.16, C77 2.16, C79 2.16, C78 2.17, Cu56 2.35, Cu57 2.53, Cu53 2.61", "C66": "H71 1.08, C67 1.43, C70 1.43, Cu63 2.17", "C67": "H72 1.09, C68 1.42, C66 1.43", "C68": "H73 1.08, C67 1.42, C69 1.44, Cu64 2.18", "C69": "H74 1.08, C70 1.42, C68 1.44, Cu59 2.29", "C70": "H75 1.08, C69 1.42, C66 1.43, Cu59 2.36"}, "bader_charges_e": {"Cu60": 0.04, "Ru65": 0.29, "C66": -0.14, "C67": -0.12, "C68": -0.14, "C69": -0.13, "C70": -0.12, "sum over the atoms from the gas": -0.3}, "work_function_eV": 3.81, "dipole_e_Å": 0.56, "other_bonds_since_the_reactants": "Cu53–Ru65, Cu56–Ru65, Cu57–Ru65, Cu59–C69, Cu59–C70, Cu63–C66 and Cu64–C68 formed"}], "notes_on_the_results": {"doubts": ["At the saddle none of the step's own bonds is clearly forming or breaking: each is either well beyond a bond's length or little changed by the unstable mode, in which Ru65 moves most. So it's either a very loose saddle or that of another motion on the way, such as a group's turning. Values that rest on it are this path's, and a better path may lie lower."]}}], "rates": {"about": "Rates are by transition-state theory, from each named method's energies on r²SCAN+rVV10's structures, with a value for each temperature. The spread is the range of the methods' logarithms. rev-vdW-DF2 and optB88-vdW are close kin, so their agreement shows little. Gases are ideal, with their translation, rigid rotation, symmetry number and spin. Calculated vibrations are r²SCAN+rVV10's harmonic ones, of the whole molecule and of the surface's light atoms that it engages. A small imaginary one counts as real, and any under 50 cm⁻¹ is raised to that. Estimated vibrations come from a rule of ours, which turns a gas's rigid motions into soft vibrations and is fitted to calculated ones, so their prefactors are only typical ones. On 919 calculated states, most of them outside that fit, it misses the free energy's thermal part by 12% on average (about 13-fold in a rate at 280 °C), and by far more with bulky ligands, so it's shifted to match a like calculated state where there is one. Every site is taken to cover 0.2 nm², to match the calculated one, to ignore its neighbours and to trap each molecule that strikes it while it's empty. Desorption follows from that by detailed balance. “At once” marks a constant over kT/h, about 10¹³ s⁻¹, where this theory fails and no spread is given. A reaction's rate is how fast an unreacted site is converted for good, if that were its only reaction. A product can fall back until its by-product leaves, or until a further step uses it up, which is assumed to take a second. Only the time that a site spends unreacted is counted, so a rate can exceed that step's. An H atom that splits off an arriving molecule on a metal is assumed not to return. The rate includes the wait for a molecule, so it can't exceed the collisions, and methods that all reach that limit may still differ on the barrier. Tunnelling, other conformers and a weakly bound molecule's free gliding are left out, so the spread isn't the whole error. These are single steps on an ideal face, and not rates of growth.", "celsius": [150, 250, 350, 450], "gas_pressure_Pa": 10, "log10_collisions_with_a_site_per_second": [4.2, 4.2, 4.1, 4.1], "the_whole_molecule": {"vibrations": "calculated", "entropy_of_adsorption_J_per_mol_K_at_250_C_and_1_bar": -151, "desorption": {"log10_prefactor_per_second_at_250_C": 15.9, "arrhenius_activation_energy_eV_at_250_C": {"r²SCAN+rVV10": 0.71, "rev-vdW-DF2": 0.47, "optB88-vdW": 0.58}, "log10_rate_constant_per_second": {"r²SCAN+rVV10": [7.4, 9.0, 10.1, 10.9], "rev-vdW-DF2": [10.3, 11.4, 12.1, 12.6], "optB88-vdW": [8.9, 10.2, 11.1, 11.7], "spread": [2.9, 2.4, 2.0, 1.7]}}, "log10_share_of_sites_taken_if_it_did_not_react": {"r²SCAN+rVV10": [-3.2, -4.8, -6.0, -6.8], "rev-vdW-DF2": [-6.1, -7.2, -7.9, -8.4], "optB88-vdW": [-4.7, -6.1, -7.0, -7.6], "spread": [2.9, 2.4, 1.9, 1.6]}}, "reactions": [{"equation": "RuCp₂ → C₁₀H₉Ru* + H*, by C–H scission", "note": "By r²SCAN+rVV10 at 150 °C its H could return within a second, so its rate holds only if that H is carried off.", "vibrations": "calculated", "over_its_transition_state_from_the_bound_molecule": {"log10_prefactor_per_second_at_250_C": 12.3, "arrhenius_activation_energy_eV_at_250_C": {"r²SCAN+rVV10": 0.89, "rev-vdW-DF2": 0.89, "optB88-vdW": 0.94}, "log10_rate_constant_per_second": {"r²SCAN+rVV10": [1.7, 3.7, 5.1, 6.1], "rev-vdW-DF2": [1.7, 3.7, 5.1, 6.1], "optB88-vdW": [1.1, 3.2, 4.7, 5.7], "spread": [0.6, 0.5, 0.4, 0.4]}}, "log10_reverse_rate_constant_per_second": {"r²SCAN+rVV10": [1.7, 3.9, 5.3, 6.4], "rev-vdW-DF2": [4.7, 6.3, 7.4, 8.2], "optB88-vdW": [5.0, 6.5, 7.6, 8.4], "spread": [3.3, 2.6, 2.3, 2.0]}, "log10_chance_that_a_colliding_molecule_reacts_before_it_leaves": {"r²SCAN+rVV10": [-5.7, -5.3, -5.0, -4.8], "rev-vdW-DF2": [-8.6, -7.7, -7.0, -6.5], "optB88-vdW": [-7.8, -7.0, -6.5, -6.0], "spread": [2.9, 2.4, 2.0, 1.7]}, "log10_rate_per_site_per_second_if_it_were_the_only_reaction": {"r²SCAN+rVV10": [-1.4, -1.1, -0.9, -0.6], "rev-vdW-DF2": [-4.4, -3.5, -2.8, -2.4], "optB88-vdW": [-3.6, -2.8, -2.3, -1.9], "spread": [3.0, 2.4, 1.9, 1.8]}}, {"equation": "RuCp₂ → Ru(C₅H₅)* + C₅H₅*", "vibrations": "calculated and estimated", "over_its_transition_state_from_the_bound_molecule": {"log10_prefactor_per_second_at_250_C": 12.3, "log10_rate_constant_per_second": {"r²SCAN+rVV10": [-17.1, -11.5, -7.7, -4.9], "rev-vdW-DF2": [-17.9, -12.2, -8.2, -5.4], "optB88-vdW": [-17.8, -12.0, -8.1, -5.3], "spread": [0.8, 0.7, 0.5, 0.5]}}, "log10_rate_per_site_per_second_if_it_were_the_only_reaction": {"r²SCAN+rVV10": [-20.2, -16.3, -13.6, -11.6], "rev-vdW-DF2": [-24.0, -19.4, -16.2, -13.8], "optB88-vdW": [-22.5, -18.1, -15.1, -12.9], "spread": [3.8, 3.1, 2.6, 2.2]}}]}, "run_times": ["placing of the adsorbate's starts, by geometry alone: 5 s on 4 vCPUs (AMD EPYC).", "relaxations with a learned potential, and not DFT, 2 runs (85 atoms): 1 to 25 s each on one shared H100.", "anneals by molecular dynamics, and relaxations with a learned potential, and not DFT, 3 runs (85 atoms): 29 to 76 s each on one shared H100.", "search for poses with the learned potential PET-MAD-S 1.6.0 and D3 (85 atoms): 905 s on 16 vCPUs (AMD EPYC).", "r²SCAN+rVV10 relaxation, with the learned potential PET-MAD choosing the steps, 10 runs (64 to 85 atoms): 88 to 656 s each on 16 vCPUs (AMD EPYC, Intel Xeon).", "r²SCAN+rVV10 single point, with a search for lower electronic states, 9 runs (64 to 85 atoms): 512 to 1,055 s each on 16 vCPUs (AMD EPYC, Intel Xeon).", "r²SCAN+rVV10 relaxation of a molecule in the DFT code, with the learned potential PET-MAD choosing the steps (21 atoms): 41 s on 8 vCPUs (AMD EPYC).", "r²SCAN+rVV10 single point of a molecule in the DFT code, with a search for lower electronic states (21 atoms): 45 s on 8 vCPUs (AMD EPYC).", "search for the step's paths with the learned potential PET-MAD and D3(BJ), 2 runs (85 atoms): 2,223 to 7,935 s each on 16 vCPUs (AMD EPYC).", "r²SCAN+rVV10 search for saddles and their ends in the DFT code, with the learned potential PET-MAD choosing the steps, 2 runs (85 atoms): 9,015 to 11,684 s each on 16 vCPUs (AMD EPYC).", "a run of the DFT code that needed more memory, 3 runs (85 atoms): 1,121 to 1,207 s each on 16 vCPUs (AMD EPYC).", "r²SCAN+rVV10 single point, with a search for lower electronic states (85 atoms): 780 s on 32 vCPUs (Intel Xeon).", "rev-vdW-DF2 single point, with a search for lower electronic states, 3 runs (64 to 85 atoms): 217 to 557 s each on 16 vCPUs (AMD EPYC).", "optB88-vdW single point, with a search for lower electronic states, 3 runs (64 to 85 atoms): 224 to 628 s each on 16 vCPUs (AMD EPYC).", "RPBE single point, with a search for lower electronic states, 3 runs (64 to 85 atoms): 202 to 590 s each on 16 vCPUs (AMD EPYC).", "rev-vdW-DF2 single point of a molecule in the DFT code, with a search for lower electronic states (21 atoms): 24 s on 8 vCPUs (AMD EPYC).", "optB88-vdW single point of a molecule in the DFT code, with a search for lower electronic states (21 atoms): 22 s on 8 vCPUs (AMD EPYC).", "RPBE single point of a molecule in the DFT code, with a search for lower electronic states (21 atoms): 13 s on 8 vCPUs (AMD EPYC).", "rev-vdW-DF2 single points on 3 structures in the DFT code, with a search for lower electronic states (85 atoms): 920 s on 32 vCPUs (AMD EPYC).", "optB88-vdW single points on 3 structures in the DFT code, with a search for lower electronic states (85 atoms): 948 s on 32 vCPUs (AMD EPYC).", "RPBE single points on 3 structures in the DFT code, with a search for lower electronic states, 2 runs (85 atoms): 1,357 to 1,562 s each on 16 vCPUs (AMD EPYC).", "rev-vdW-DF2 single points on 3 structures in the DFT code, with a search for lower electronic states (85 atoms): 1,299 s on 16 vCPUs (AMD EPYC).", "optB88-vdW single points on 3 structures in the DFT code, with a search for lower electronic states (85 atoms): 1,253 s on 16 vCPUs (AMD EPYC).", "r²SCAN+rVV10 force constants by finite differences in the DFT code, 6 runs (85 atoms): 3,710 to 5,862 s each on 16 vCPUs (AMD EPYC, Intel Xeon).", "r²SCAN+rVV10 force constants by finite differences in the DFT code (21 atoms): 1,027 s on 8 vCPUs (AMD EPYC)."]}